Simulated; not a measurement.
{"formula": "MgZn2S3", "space_group": "Cmc2_1", "property": "band gap's change with temperature", "method": {"name": "the non-adiabatic theory of Allen, Heine and Cardona, with r²SCAN's electrons and harmonic phonons from displaced atoms in a supercell, and a learned potential's thermal expansion", "program": "VASP 6.6.1, with our DFT code for the Born charges, the electronic permittivity and the expansion's effect on the gap; UPET 0.3.1 for the learned potentials; phonopy 4.13.0 to test the phonons; and our own scripts for the force constants, the longest polar waves, Fröhlich's estimate and the expansion", "known_error": "In our tests on tetrahedral group IV, III–V and II–VI semiconductors, 12 slopes near 300 K were typically 12% off measurement, mostly too gentle, and 15 zero-point shifts 40% off (most against the values in Miglio et al., arXiv:2011.12765), mostly too large in size, but other crystals may err far more: in LiH the method missed nearly all of the gap's measured fall from 0 to 300 K."}, "notes": ["Each shift, and each change of the cell, is from the static crystal, whose atoms are at rest. A band edge's shift is positive upward in energy. The edges' wave vectors are the ground state's, and a real or warm crystal may order its valleys otherwise. Excitons, spin–orbit coupling and the phonons' anharmonicity are left out.", "The thermal expansion is by the quasi-harmonic approximation to first order, in the learned potential PET-OMAD, on a structure that the potential relaxed and DFT didn't. Its strains are put on the cell that is given, and DFT gives their effect on the gap.", "Such potentials' expansions are typically 10 to 20% off measurement, and sometimes far more, and they often err on which axis expands more.", "The phonons were calculated in one supercell, of 96 atoms and with one wave vector for its electrons, and interpolated to a mesh of 12×12×12, with a correction for longer polar waves.", "A broadening of the levels by 20 meV leaves the polar phonons' part of the slope unsure by about 20%, and usually too steep.", "The interpolation has the atoms' dipoles but not their quadrupoles, which overstates the piezoelectric coupling to sound, and can steepen the gap's fall by a few hundredths of a meV/K.", "Fröhlich's binding, αħω, is what the field of the polar phonons alone would give a carrier at its band edge, and is only for comparison. Its mass is the square of the mean of √m over directions and over the edge's bands, a polar phonon's energy from the edge.", "The gap at 300 K is the ground state's gap plus the shift, so it has that gap's error.", "The remaining notes are on the crystal's structure and ground state.", "The gap in r²SCAN is typically 20 to 30% too narrow, by our tests."], "values": {"slope_at_300_K_meV_per_K": -0.66, "zero_point_shift_meV": -171, "shift_at_300_K_meV": -298, "change_from_0_to_300_K_meV": -127, "band_gap_at_300_K_in_r²SCAN_eV": 2.95, "by_vibrations_at_a_fixed_lattice": {"slope_at_300_K_meV_per_K": -0.57, "zero_point_shift_meV": -142, "shift_at_300_K_meV": -257}, "by_thermal_expansion": {"slope_at_300_K_meV_per_K": -0.09, "zero_point_shift_meV": -28, "shift_at_300_K_meV": -41}, "valence_edge_at_a_fixed_lattice": {"at": "Γ", "slope_at_300_K_meV_per_K": 0.26, "zero_point_shift_meV": 77, "shift_at_300_K_meV": 128}, "conduction_edge_at_a_fixed_lattice": {"at": "Γ", "slope_at_300_K_meV_per_K": -0.31, "zero_point_shift_meV": -65, "shift_at_300_K_meV": -130}, "frohlich_coupling": {"hole": 1.5, "electron": 0.68}, "frohlich_binding_meV": {"hole": 69, "electron": 31}, "frohlich_mass_m_e": {"hole": 1.2, "electron": 0.23}, "mean_electronic_permittivity": 4.8, "mean_static_permittivity": 7.8, "mean_polar_phonon_meV": 45, "mean_phonon_meV": 28, "rms_displacement_along_one_axis_pm": {"Mg": {"0 K": 5.9, "300 K": 10.7}, "S": {"0 K": 5.1, "300 K": 9.4}, "Zn": {"0 K": 4.8, "300 K": 10.5}}, "volume_change_in_a_learned_potential_percent": {"0 K": 0.57, "300 K": 0.78}, "axes_change_at_300_K_in_a_learned_potential_percent": {"a": 0.25, "b": 0.23, "c": 0.3}}, "structure": {"cell": {"a": 11.644, "b": 6.723, "c": 6.317}, "sites": [["Mg", "4a", 0, 0.1704, 0], ["Zn", "8b", 0.1686, 0.3349, 0.4986], ["S", "4a", 0, 0.1779, 0.6125], ["S", "8b", 0.1726, 0.3394, 0.1278]], "relaxed_in": "r²SCAN", "starting_structure": "a calculated one from the Alexandria database"}, "ground_state": {"method": "r²SCAN", "program": "our DFT code", "energy_above_hull_meV_per_atom": 17, "band_gap_eV": 3.25, "magnetic_order": "none"}, "notes_on_the_results": {"notes": ["A second learned potential, PET-MAD, gives its own expansion, likewise of a structure that it relaxed, which moves the gap by −25 meV at 0 K and −37 meV at 300 K, with a slope of −0.082 meV/K.", "Halving that mesh moves the shifts at 0 and 300 K by 19 and 9 meV, and the slope by 0.04 meV/K.", "In VASP's runs for the vibrations, the gap between the wave vectors of the ground state's edges is 3.25 eV before any shift."]}, "run_times": {"this_property": ["Our DFT code, r²SCAN single point (12 atoms, 36 k-points): 11 s on 4 vCPUs (Intel Xeon 6975P-C).", "Our DFT code, r²SCAN DFPT permittivity and Born charges with their ground state (12 atoms, 36 k-points, further k-points of its own for the field's response): 20 s on 16 vCPUs (AMD EPYC).", "The learned potential PET-OMAD, relaxation, and quasi-harmonic phonons in supercells (12-atom unit cell): 74 s on 4 vCPUs (Intel Xeon).", "Our DFT code, r²SCAN single point, 7 runs (12 atoms, 144 k-points): 12 to 58 s each on 4 vCPUs, summing to 2.7 min.", "Our DFT code, r²SCAN single point with band energies, 7 runs (12 atoms, 36 k-points): from 9 s (bands at 39 k-points) to 29 s (bands at 35 k-points) on 4 vCPUs, summing to 1.9 min.", "The learned potential PET-MAD, relaxation, and quasi-harmonic phonons in supercells (12-atom unit cell): 1.7 min on 4 vCPUs (Intel Xeon)."]}}